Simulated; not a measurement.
{"formula": "MgPd2Au6", "space_group": "P4_2/mnm", "property": "Mössbauer parameters", "of": {"nucleus": "197Au"}, "method": {"name": "r²SCAN", "program": "dft", "known_error": "Those of linear gold(I) were 11 to 38% too small, and those of square-planar gold(III) up to 1.9 mm/s off, most of all where the measured one is near zero."}, "notes": ["Spin–orbit coupling is left out, which can move the gradients at and beside Au. In our tests it moved some heavy elements' by next to nothing, and Bi's in Bi₂Se₃ by over half."], "caution": "Some of these results are doubtful; see the notes after them.", "values": {"sites": {"Au1": {"isomer_shift_mm_per_s": null, "quadrupole_splitting_mm_per_s": -0.83, "Vzz_1e21_V_per_m2": -7.15, "asymmetry": 0.79, "Vzz_axis": "at right angles to c"}, "Au2": {"isomer_shift_mm_per_s": null, "quadrupole_splitting_mm_per_s": 0.74, "Vzz_1e21_V_per_m2": 6.95, "asymmetry": 0.11, "Vzz_axis": "at right angles to c (along its bonds to Au and Mg)"}}}, "structure": {"cell": {"a": 8.63, "c": 4.04}, "sites": [["Mg", "2a", 0, 0, 0], ["Pd", "4f", 0.3381, 0.3381, 0], ["Au", "4g", 0.3349, 0.6651, 0], ["Au", "8i", -0.0003, 0.671, 0]], "relaxed_in": "r²SCAN", "starting_structure": "a guess, made by putting other elements into another crystal's structure, and relaxing or resizing it with learned potentials"}, "ground_state": {"method": "r²SCAN", "program": "dft", "energy_above_hull_meV_per_atom": 4, "magnetic_order": "none"}, "notes_on_the_results": {"notes": ["The parameters are for atoms at rest. Velocities are for the γ ray of 77.3 keV. The splitting has the sign of eQVzz, for the ground level's tabulated quadrupole moment Q of +547 mb (Stone, IAEA, INDC(NDS)-0833, 2021). A site's number counts its element's sites in the structure's order.", "At Au1 the isomer shift comes out as +0.62 mm/s.", "At Au1, a coarser mesh of k-points changes the quadrupole splitting by 0.04 mm/s.", "At Au2 the isomer shift comes out as +0.32 mm/s.", "By Löwdin's projections in the DFT code, Au1's d orbitals hold 9.77 electrons, and dxy + dx²−y² − (dxz + dyz)/2 − dz² is +0.02, with z along the axis of Vzz; Au2's d orbitals hold 9.77 electrons, and dxy + dx²−y² − (dxz + dyz)/2 − dz² is −0.01, with z along the axis of Vzz. These counts move charge from anions to cations, so they compare only between sites with like neighbours, and to about 0.03 electron. A positive imbalance makes Vzz more positive, but uneven p orbitals, which aren't counted, often outweigh it.", "The isomer shift is against a source in Pt, from the density at the nucleus by a straight line that is fitted to the measured shifts of 12 sites. It misses those by nearly a fifth of their range, so the shift isn't given as a value."]}, "run_times": {"this_property": ["r²SCAN single point with electric field gradients (18 atoms, 648 k-points): 3.6 min on 4 vCPUs (Intel Xeon).", "r²SCAN single point with electric field gradients on a coarser k-mesh as a check (18 atoms, 300 k-points): 1.8 min on 4 vCPUs (Intel Xeon).", "r²SCAN single point (18 atoms, 300 k-points): 39 s on 4 vCPUs (AMD EPYC).", "Together these used 24 vCPU-minutes."]}}